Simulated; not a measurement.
{"formula": "LaAgSb2", "space_group": "P4/nmm", "property": "Seebeck coefficient against doping and temperature", "of": {"carriers": "electrons"}, "method": {"name": "Boltzmann equation at a constant relaxation time, on HSE06's bands with spin–orbit coupling, as our own script fitted them to its levels and r²SCAN's", "program": "The DFT code and BoltzTraP2 26.3.1", "known_error": "In our tests on five undoped semimetals at 300 K, it had the wrong sign in two, and missed the measured coefficients by 8 to 79 μV/K, while it gave another, Fe₂VAl, a false gap of about 1 eV. In later tests with the DFT code on ScAs and WSi₂, whose bands overlap by over 1 eV, it had the right signs, and missed their small coefficients by up to 7 μV/K. Our only test on a doped crystal whose bands overlap by over 0.1 eV in r²SCAN was Cu₃SbSe₄, which is really a semiconductor, and there it missed measured coefficients by up to 370 μV/K."}, "notes": ["Each mass is that of one parabolic band with as many electrons and the same conductivity or Seebeck coefficient. Those are of the electrons alone, and count the undoped crystal's own among them.", "While one sign of carrier conducts, the coefficient depends on how the relaxation time changes with energy, and not on its length. The second set of values has scattering in proportion to the density of states, which in doped crystals missed measurements by more, nearly always falling short, and sometimes had the wrong sign. Among undoped semimetals it had the measured sign in CoSi, NbP, NbAs, TaAs and ScAs, but on r²SCAN's bands not in Fe₂VAl.", "Doping only moves the Fermi level in the static crystal's bands, which is crude at 10²¹ per cm³. Phonon drag and polarons are left out, and whether the crystal can be so doped or so heated isn't calculated."], "caution": "Some of these results are doubtful; see the notes after them.", "structure": {"origin_choice": 2, "cell": {"a": 4.388, "c": 10.976}, "sites": [["La", "2c", 0.25, 0.25, 0.2612], ["Ag", "2a", 0.75, 0.25, 0], ["Sb", "2b", 0.75, 0.25, 0.5], ["Sb", "2c", 0.25, 0.25, 0.832]], "relaxed_in": "r²SCAN+rVV10", "starting_structure": "a calculated one from the Materials Project"}, "values": {"seebeck_coefficient_microvolt_per_K": null}, "ground_state": {"method": "r²SCAN+rVV10", "program": "dft", "energy_above_hull_meV_per_atom": 0, "magnetic_order": "none"}, "notes_on_the_results": {"notes": ["The interpolation misses further points by about 13 meV, which is more than our check allows. So the figures are only a guide, and aren't counted as this crystal's values.", "The bands are r²SCAN's, corrected by a fit to HSE06's own levels at 52 k-points. Near the edges the fit misses a point that is left out of it by about 8 meV, on average.", "The bands have an overlap of 1.00 eV, against an overlap of 0.92 eV in r²SCAN with spin–orbit coupling. A narrow gap or an overlap can change much with the method, and these results with it. HSE06 was made self-consistent on a thin k-mesh, which can widen a narrow gap by about 0.05 eV. HSE06 places f bands only roughly, so these results would be unreliable if the narrow f bands of La lay near a band edge, which this calculation doesn't tell.", "Within 0.3 eV of their bottom, the conduction bands have minima at a point near k = (0.46, 0, 0.06) (4 valleys), at a point near k = (0.42, 0.05, 0) (8 valleys, 0.03 eV higher) and at a point near k = (0.33, 0.11, 0) (8 valleys, 0.22 eV higher). Here k is in the reciprocal axes of the conventional cell. Valleys with a barrier of under 15 meV between them count as one.", "BoltzTraP2 interpolated the bands from 642 k-points that symmetry leaves distinct, and misses further points in and around the overlap by about 13 meV.", "If the real crystal has a gap, even HSE06 may leave it too narrow or closed, since the structure was relaxed without one, which can move the bonds that set it.", "The undoped crystal's own electrons and holes change the coefficient by 10 μV/K or more up to 10²¹ per cm³ at 300 K, up to 10²¹ at 600 K and up to 10²¹ at 900 K, and the second set's often at heavier doping and lower temperature too. Those values hang on the overlap, and on giving electrons and holes the same relaxation time.", "The undoped values hang on the overlap, and the coefficient above all on the assumption that electrons and holes have the same relaxation time.", "The values without an axis are for grains of all orientations side by side. It can conduct under 5% as well along c as it does at best, so the coefficient there is of little use, and a few carriers of the other sign can set it.", "The highest power factor is sought among the dopings of 10¹⁷ to 10²¹ per cm³ that give the coefficient the carriers' own sign, and leave the Fermi level within 0.5 eV of the overlap. At 300, 600 and 900 K it is still rising at one of those limits. At 300, 600 and 900 K its coefficient is under 100 μV/K in size, so the carriers' own conduction of heat would leave a poor thermoelectric."]}, "run_times": {"this_property": ["r²SCAN single point, 2 runs (8 atoms): 8 s (64 k-points) and 16 s (384 k-points) on 4 vCPUs (AMD EPYC).", "r²SCAN single point with band energies (8 atoms, 200 k-points, bands at 121 k-points): 12 s on 16 vCPUs (AMD EPYC).", "r²SCAN+SOC single point with band energies, 12 runs (8 atoms, 256 k-points): from 13 s (bands at 6 k-points) to 47 s (bands at 88 k-points) on 16 vCPUs (AMD EPYC), summing to 6.0 min.", "Gaussian-process model of a hybrid's correction to the bands, 4 runs: 2 s each on 4 vCPUs (AMD EPYC), summing to 8 s.", "HSE06+SOC single point with band energies, 3 runs (8 atoms, 16 k-points, light settings): from 8.2 min to 13 min (both of those: bands at 14 k-points) on 16 vCPUs (AMD EPYC), summing to 32 min.", "BoltzTraP2, band interpolation and Boltzmann transport (8 atoms, 10 bands, 642 irreducible k-points): 15 s on 4 vCPUs (AMD EPYC).", "BoltzTraP2, band interpolation and search for valleys (8 atoms, 10 bands, 642 irreducible k-points): 13 s on 4 vCPUs (AMD EPYC).", "Together these used 10 vCPU-hours."]}}